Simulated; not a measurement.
{"formula": "Ti5MnSb2", "space_group": "I4/mcm", "property": "electric field gradients and quadrupole couplings", "method": {"name": "r²SCAN", "program": "dft", "known_error": "In our tests on 74 crystals, none a known magnet or with a U, 83 quadrupole couplings lay typically 10% from the measured ones, but small ones can be far off, and in four salts with nearly degenerate d orbitals Fe's Mössbauer splittings were mostly 1.6 to 3 times too large."}, "notes": ["The gradients are for atoms at rest. Vzz is the tensor's principal value of largest size. A coupling is the size of eQVzz/h, for the isotope's tabulated quadrupole moment Q (Stone, IAEA, INDC(NDS)-0833, 2021). A site's number counts its element's sites in the structure's order.", "Spin–orbit coupling is left out, which can move the gradients at and beside Sb. In our tests it moved some heavy elements' by next to nothing, and Bi's in Bi₂Se₃ by over half.", "The gradients are those of the magnetic state, whose order, uneven filling of the orbitals or slight distortion can give a site a gradient or an asymmetry that the structure's symmetry forbids. Where it makes a site's atoms differ, the largest is given. An NQR line leaves out the hyperfine field of that order, which would split it.", "The remaining notes are on the crystal's structure and ground state.", "r²SCAN can give a metal moments that are too large, or that the real one lacks, and can choose the wrong order."], "caution": "Some of these results are doubtful; see the notes after them.", "structure": {"cell": {"a": 10.463, "c": 5.168}, "sites": [["Ti", "4b", 0, 0.5, 0.25], ["Ti", "16k", 0.0724, 0.2061, 0], ["Mn", "4a", 0, 0, 0.25], ["Sb", "8h", 0.1632, 0.6632, 0]], "relaxed_in": "r²SCAN", "starting_structure": "a calculated one from the Materials Project"}, "values": {"sites": {"Ti1": {"Vzz_1e21_V_per_m2": -1.5, "asymmetry": 0.0, "isotope": "49Ti", "quadrupole_coupling_size_MHz": 8.95, "highest_NQR_line_MHz": 1.92}, "Ti2": {"Vzz_1e21_V_per_m2": 2.01, "asymmetry": 0.57, "isotope": "49Ti", "quadrupole_coupling_size_MHz": 12.0, "highest_NQR_line_MHz": 2.48}, "Mn": {"Vzz_1e21_V_per_m2": -2.66, "asymmetry": 0.0, "isotope": "55Mn", "quadrupole_coupling_size_MHz": 21.3, "highest_NQR_line_MHz": 6.38}, "Sb": {"Vzz_1e21_V_per_m2": 13.5, "asymmetry": 0.93, "Vzz_axis": "along c", "isotope": "121Sb", "quadrupole_coupling_size_MHz": 177, "highest_NQR_line_MHz": 47.3}}}, "ground_state": {"method": "r²SCAN", "program": "dft", "energy_above_hull_meV_per_atom": 4, "magnetic_order": "ferromagnetic"}, "notes_on_the_results": {"notes": ["By Löwdin's projections, Sb's p orbital along the axis of Vzz holds 1.28 electrons, and the two across it 1.33 each on average. These counts move charge from anions to cations, so they compare only between sites with like neighbours, and to about 0.03 electron. In our tests an imbalance of under 0.2 electron followed the gradient poorly.", "At Ti1, Ti2 and Mn, a coarser mesh of k-points may change the gradient by up to a quarter, or by 0.04 × 10²¹ V/m² where it is small.", "Where the asymmetry is near 1, Vzz's sign and axis say little."]}, "run_times": {"this_property": ["r²SCAN single point with electric field gradients, 2 runs (16 atoms, spin-polarised): 43 s (648 k-points) and 59 s (320 k-points) on 16 vCPUs.", "r²SCAN single point (16 atoms, 320 k-points, spin-polarised): 1.9 min on 16 vCPUs (Intel Xeon).", "Together these used 57 vCPU-minutes."]}}